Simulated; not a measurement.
{"formula": "FeZnGe4", "space_group": "I4/mcm", "property": "orbital make-up of the electronic states", "method": {"name": "r²SCAN, with Löwdin's projections of the states", "program": "our DFT code", "known_error": "In our tests on 61 crystals, our DFT code and VASP agreed within 0.05 eV on a centre and 1 point on a share nine times in ten, but another choice of orbitals often changes a share by 10 to 60% of itself, and typically moves a centre by 0.1 eV, or by 0.3 for an early metal's d and 0.7 for a metal's p."}, "notes": ["Our DFT code projects the states on free atoms' orbitals, made orthogonal by Löwdin's method, and our own script averages over energy, so counts and shares are approximate.", "A shell's centre is the mean energy of the middle 80% of its filled states, over all its element's atoms, and its marks are the means around their 10% and 90% points. Its count includes its share of the bonds, so a formally empty shell has one too.", "In our tests against measurement (in arXiv:1505.05245 and arXiv:2007.11150), r²SCAN put the d states of Zn and Cd 1.6 to 3.2 eV too high.", "Energies are from the Fermi level, and states are counted down to −12 eV, or −17 for Zn 3d, Ge 4s and Ge 4p. A shell may have gaps between its marks, so its centre is a mean and needn't be a level. Weight in a distant band can pull a mark far out, and the centre too.", "Densities of states are of both spins, and are converged to about 5%, except beside narrow peaks and in dips. Those at the Fermi level are averaged over about 0.1 eV, so beside a steep edge they take in its tail.", "The rest of the states lies in shells that aren't named, such as most elements' outer s, or in no orbital, as between the atoms. Most metals' empty p shells aren't projected on, so their neighbours' counts and shares take in part of that weight.", "The remaining notes are on the crystal's structure and ground state.", "r²SCAN puts the magnetic metals Cr, Fe and Co too low in energy beside many of their compounds, so one that has been made can seem unstable, most of all where that element is among its competing phases.", "r²SCAN can give a metal moments that are too large, or that the real one lacks, and can choose the wrong order."], "values": {"filled_shells": {"Fe 3d": {"electrons_per_atom": 7.1, "centre_eV": -2.3, "lower_mark_eV": -4.5, "upper_mark_eV": -1.0}, "Zn 3d": {"electrons_per_atom": 9.9, "centre_eV": -8.14, "lower_mark_eV": -8.6, "upper_mark_eV": -7.5}, "Ge 4s": {"electrons_per_atom": 1.5, "centre_eV": -8.68, "lower_mark_eV": -12.7, "upper_mark_eV": -3.2}, "Ge 4p": {"electrons_per_atom": 2.7, "centre_eV": -4.49, "lower_mark_eV": -10.3, "upper_mark_eV": -1.3}}, "states_at_the_fermi_level_per_eV_per_atom": 0.19, "mean_states_per_eV_per_atom_in_ranges_from_the_fermi_level": {"−1.5 to 0 eV": 0.4, "−0.3 to 0 eV": 0.097, "0 to 0.3 eV": 0.38, "0 to 1.5 eV": 0.5}, "shares_at_the_fermi_level_percent": {"Fe 3d": 41, "Ge 4p": 35, "Ge 4s": 18, "the rest": 6}, "states_at_the_fermi_level_per_eV_per_atom_of_its_element": {"Fe 3d": 0.47, "Zn 3d": 0.005, "Ge 4s": 0.052, "Ge 4p": 0.099}}, "structure": {"cell": {"a": 6.084, "c": 10.035}, "sites": [["Fe", "4a", 0, 0, 0.25], ["Zn", "4c", 0, 0, 0], ["Ge", "16l", 0.1509, 0.6509, 0.1404]], "relaxed_in": "r²SCAN", "starting_structure": "a calculated one from the Alexandria database"}, "ground_state": {"method": "r²SCAN", "program": "our DFT code", "energy_above_hull_meV_per_atom": 191, "magnetic_order": "antiferromagnetic"}, "notes_on_the_results": {"notes": ["Within 1.5 eV of the Fermi level the density of states, per eV and atom and averaged over about 0.1 eV, is highest (0.79) at −1.40 eV. Within 1.5 eV of the Fermi level it is lowest (0.095) at −0.15 eV."]}, "run_times": {"this_property": ["Our DFT code, r²SCAN single point with density of states (24 atoms, 144 k-points, 847-point k-mesh for the density of states, spin-polarised): 4.1 min on 16 vCPUs (Intel Xeon)."]}}